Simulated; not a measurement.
{"formula": "BiZnCrO5", "space_group": "P2_1/c", "property": "refractive index and optical absorption", "method": {"name": "r²SCAN+U by independent particles, moved to HSE06's gap, without excitons, local fields, phonons or spin–orbit coupling", "program": "dft", "known_error": "We have no test on magnets, and in our tests on 54 other crystals with direct gaps over 1.2 eV, it missed the refractive index measured below the gap by 3% on average."}, "notes": ["HSE06 can hold up moments and open a false gap in a compound that is really a metal, as many with one d electron or a mixed valence are.", "The onsets share the error of HSE06's gap. In our tests on 44 magnetic insulators of 3d metals, HSE06 missed the measured gap, mostly an edge of absorption, by 0.7 eV on average, and was usually too wide.", "Coordinates of k are in the reciprocal axes of the conventional cell.", "The remaining notes are on the crystal's structure and ground state.", "r²SCAN+U can choose the wrong magnetic order, or give one to a crystal that really has none."], "caution": "Some of these results are doubtful; see the notes after them.", "structure": {"cell": {"a": 5.273, "b": 11.558, "c": 7.919, "beta": 113.86}, "sites": [["Bi", "4e", 0.0685, 0.1045, 0.1731], ["Zn", "4e", 0.4412, 0.0821, 0.8275], ["Cr", "4e", 0.194, 0.6458, 0.9734], ["O", "4e", 0.1516, 0.179, 0.6417], ["O", "4e", 0.2457, 0.5771, 0.1716], ["O", "4e", 0.2369, 0.026, 0.9842], ["O", "4e", 0.3025, 0.7101, 0.5109], ["O", "4e", 0.3097, 0.5782, 0.8329]], "relaxed_in": "r²SCAN+U (U = 1 eV on Cr)", "starting_structure": "a calculated one from the Alexandria database"}, "values": {"refractive_index_at_long_wavelengths": 2.29, "electronic_permittivity": 5.26, "refractive_index_at_589_nm": 2.93, "refractive_index_at_589_nm_by_polarisation": {"perpendicular to the bc plane": 2.43, "along c": 2.85, "along b": 3.41}, "birefringence_at_long_wavelengths": 0.297, "birefringence_at_589_nm": 0.98, "abbe_number": null, "onset_of_direct_absorption_at_1_per_μm_eV": 2.13, "onset_above_band_gap_eV": 0.15, "onset_of_direct_absorption_at_10_per_μm_eV": 2.2, "direct_absorption_at_589_nm_per_μm": 0.37, "efficiency_of_an_ideal_solar_cell_0.5_μm_thick_by_direct_absorption_percent": 15.6}, "ground_state": {"method": "r²SCAN+U", "program": "dft", "energy_above_hull_meV_per_atom": 80, "magnetic_order": "ferromagnetic"}, "notes_on_the_results": {"notes": ["Every transition is moved up by 1.45 eV, which makes the least direct gap 2.10 eV, as in HSE06. The band gap in HSE06 is 1.98 eV, and without phonons nothing is absorbed between the two.", "The transition across r²SCAN+U's least direct gap, at a point near k = (0.17, 0.04, −0.21), is forbidden or nearly so: its Kane energy 2|p|²/m is under 0.01 eV. No transition at that point up to 3.0 eV higher has a mean Kane energy of 1 eV. But absorption is strong just above that gap, so the transition across the least direct gap doesn't describe the edge.", "The polarisations' onsets lie close together: their spread, from where one reaches 1 per μm to where all do, is 0.01 eV.", "Up to 9 eV, the mean ε₂, smoothed by 0.1 eV, has peaks of 4.9 at 2.3 eV, 2.2 at 4.7 eV, 6.5 at 7.1 eV and 6.3 at 8.3 eV.", "Light of 589 nm lies above the direct gap, so the index there is the real part of a complex one, which we haven't tested and which can change fast with the wavelength. The mean index doesn't rise from 656 nm to 486, where it is 2.57 and 2.07, so it has no Abbe number.", "Sunlight (AM1.5G) offers 15.1 mA/cm² above the band gap of 1.98 eV, of which a film 500 nm thick on a mirror, with no reflection at its front, absorbs 10.2 by direct transitions. With only the radiative loss of a perfect absorber with that gap, a film's efficiency would be 15.6%. That is as uncertain as the absorption near the edge.", "The shift exceeds the gap that it corrects, so the strength of the absorption near the edge is uncertain. Where that absorption is strong, the index is uncertain too, even at long wavelengths. In a magnet one shift for all transitions is crude, and those within an ion's own shell, which colour many such crystals, are missing. If p, d or f levels of Bi form a band edge, spin–orbit coupling mixes them, which can brighten a weak or forbidden transition, though not one that parity forbids.", "The remaining notes are on the crystal's structure and ground state.", "The ground state's band edges weren't searched for again with spin–orbit coupling, so its gap with that may be too wide.", "In our tests on oxides of tetravalent or pentavalent Cr, so narrow a gap in r²SCAN with a U was typically a quarter of HSE06's. So it may be several times too narrow, though the only one that we could set against measurement was too wide."]}, "run_times": {"this_property": ["HSE06 single point with band energies (32 atoms, 24 k-points, bands at 6 k-points, spin-polarised): 2.4 min on 16 vCPUs (AMD EPYC).", "r²SCAN+U single point with independent-particle optics (32 atoms, 96 k-points, 259 bands, k·p interpolation between the k-points, spin-polarised): 2.6 min on 16 vCPUs (AMD EPYC).", "r²SCAN+U single point with independent-particle optics (32 atoms, 96 k-points, 1 k-point for the optics, 61 empty bands, spin-polarised): 1.8 min on 16 vCPUs (AMD EPYC).", "Together these used 1.8 vCPU-hours."]}}